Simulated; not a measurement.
{"material": "amorphous Ga₁₁Te₈₉", "nominal_atomic_percent": {"Ga": 11.0, "Te": 89.0}, "how_its_cells_were_made": "A learned potential (a NEP) cooled 6 melts of about 100 atoms (starting temperature 1200 K) at 0.7 K/ps, under 0.3 GPa, and another, PET-MAD, annealed them. VASP, in r²SCAN+rVV10 without spin, then relaxed each glass's atoms and volume at 0 K. The melts were cooled under a load, which was chosen to bring six trial glasses near their measured densities. So fast a quench leaves more disorder than a real glass has, and the composition may really crystallise or unmix.", "cell": "Number 6 of 6. One cell's values scatter about the glass's.", "atoms_in_the_cell": {"Ga": 10, "Te": 87}, "structure": {"method": "A learned potential's quench, last relaxed in r²SCAN+rVV10 by our DFT code.", "cubic_cell_side_angstrom": 15.131, "positions_angstrom": {"Ga": [[1.07, 14.56, 2.49], [8.13, 5.29, 10.23], [7.84, 15.09, 7.25], [6.03, 12.97, 11.31], [6.73, 4.41, 14.3], [0.03, 4.79, 14.75], [4.9, 14.48, 2.01], [7.72, 14.87, 14.25], [14.9, 1.43, 13.92], [0.63, 5.33, 10.91]], "Te": [[15.02, 14.44, 6.57], [2.03, 1.95, 12.71], [2.69, 12.5, 8.91], [1.21, 4.41, 8.52], [5.87, 3.43, 1.54], [5.75, 11.66, 6.02], [14.23, 8.24, 3.96], [10.14, 7.31, 7.0], [9.53, 3.5, 11.54], [10.96, 0.63, 3.98], [5.14, 0.15, 14.63], [7.76, 8.24, 5.04], [2.62, 8.63, 8.81], [12.82, 4.87, 6.2], [11.12, 11.36, 13.87], [2.72, 5.64, 5.91], [13.19, 3.42, 13.76], [1.24, 14.19, 11.4], [14.5, 13.99, 13.46], [9.14, 5.25, 13.67], [12.17, 14.95, 9.88], [4.97, 8.94, 4.4], [6.6, 5.4, 5.69], [5.73, 9.96, 1.77], [7.34, 10.88, 14.31], [10.92, 2.07, 8.89], [13.54, 2.09, 6.75], [11.67, 8.38, 2.86], [8.9, 12.89, 8.19], [0.84, 8.41, 6.64], [11.31, 12.99, 6.92], [14.87, 0.68, 9.51], [4.79, 2.5, 7.09], [11.05, 10.65, 5.37], [12.6, 14.37, 1.06], [0.23, 4.61, 3.96], [4.76, 6.82, 7.59], [1.7, 12.76, 0.63], [11.34, 0.2, 13.86], [8.84, 4.89, 7.66], [7.21, 14.26, 3.24], [5.54, 4.95, 10.59], [6.16, 8.64, 12.14], [4.71, 14.33, 9.42], [7.28, 7.41, 1.33], [13.67, 10.44, 13.53], [8.52, 13.0, 0.78], [0.71, 1.98, 5.25], [7.9, 2.32, 3.04], [2.17, 8.52, 1.41], [0.57, 7.96, 10.68], [1.76, 8.55, 13.76], [14.58, 10.88, 7.08], [13.63, 6.33, 8.45], [9.32, 9.01, 14.99], [9.03, 7.68, 10.98], [10.26, 11.7, 11.19], [11.82, 3.14, 3.01], [8.62, 10.86, 4.07], [3.01, 11.89, 6.22], [8.31, 8.83, 8.52], [3.61, 9.99, 12.13], [13.2, 4.73, 10.89], [6.96, 2.0, 8.74], [9.57, 1.65, 6.12], [9.55, 4.68, 3.39], [4.47, 12.68, 13.43], [2.09, 4.81, 13.04], [11.74, 6.07, 1.32], [14.11, 7.15, 0.09], [12.99, 7.9, 12.57], [8.21, 14.32, 11.74], [14.6, 1.34, 1.47], [3.15, 0.78, 3.29], [5.69, 2.92, 12.46], [1.52, 3.79, 1.57], [9.31, 1.64, 14.98], [2.83, 2.16, 9.13], [6.11, 10.63, 10.07], [4.46, 6.11, 3.66], [0.35, 10.31, 2.53], [3.78, 12.15, 2.46], [14.21, 11.25, 9.78], [11.93, 9.68, 10.09], [14.45, 13.34, 4.02], [5.69, 14.55, 5.79], [5.34, 6.7, 14.61]]}}, "density": {"method": "The volume that VASP's r²SCAN+rVV10 gave after the learned potential's quench.", "known_error": "It was about 4% under the measured density in 32 chalcogenide glasses and films.", "g_per_cm3": 5.66}, "thermal_conductivity": {"method": "Calculated by the harmonic theory of Allen and Feldman, in r²SCAN+rVV10 without spin, by our plane-wave PAW DFT code. That relaxed the cell's atoms again at its volume, to 0.003 eV/Å, and found its force constants by perturbation theory, at 420 eV and Γ. They were interpolated to 4×4×4 wavevectors. The long-ranged forces of the Born charges are left out in this cell, where the filled and empty levels at that k-point, which may be a defect's, lie within 0.5 eV, and the levels there are smeared by 0.05 eV. A mode's diffusivity sums its couplings to the others by the heat flux, and we gave that sum's delta function a Gaussian's standard deviation of 0.27 meV, which is four spacings of the lower half of the modes. The modes have Bose–Einstein statistics, and the structure is frozen at every temperature. Anharmonicity, the long free paths of sound waves, any electrons' heat and a film's interfaces are left out.", "known_error": "It usually reads low, and it failed its check on changes. For about 35 chalcogenide glasses and films at room temperature, it gave a median of about 0.75 of the measured value, and 0.6 to 1.15 for eight in ten. Most bulk selenides read about 0.7, as did Ge₂Sb₂Te₅, the best-measured film, while one laboratory's films and two Te-rich glasses mostly read high. It followed the changes among bulk Ge–Ga–Se glasses, but among like tellurides it did worse than assuming none. Other temperatures are unchecked, and many such glasses soften or crystallise below 600 K.", "at_300_k_w_per_m_k": 0.131, "along_x_y_and_z_at_300_k_w_per_m_k": [0.125, 0.13, 0.137], "by_temperature_w_per_m_k": {"100 K": 0.125, "150 K": 0.128, "200 K": 0.13, "250 K": 0.131, "300 K": 0.131, "400 K": 0.131, "500 K": 0.131, "600 K": 0.132}}, "run_times": ["r²SCAN+rVV10 relaxation, perturbation theory and Allen–Feldman sums in our DFT code (97 atoms): 4,416 s on 16 vCPUs (AMD EPYC)."]}